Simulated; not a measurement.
{"formula": "Zn4SeS3", "space_group": "P-43m", "property": "point defect", "of": {"defect": "Se vacancy"}, "method": {"name": "HSE06 supercell at one k-point, with the atoms relaxed from where r²SCAN left them after a search in PBEsol, and corrected for its size, with r²SCAN's changes of energy in a larger supercell of 96 atoms", "program": "VASP 6.6.1, with our DFT code for the band gap and the permittivities, and pydefect 0.10.1 for the correction", "known_error": "Seven anion vacancies' levels were 0.5 eV from measured ones on average; those tests had no larger supercell and no relaxation in the hybrid."}, "notes": ["The remaining notes are on the crystal's structure and ground state.", "The gap in r²SCAN is typically 20 to 30% too narrow, by our tests."], "caution": "Some of these results are doubtful; see the notes after them.", "values": {"host_band_gap_eV": 3.06, "stable_charges": [2, 0, -1, -2], "transition_levels": [{"charges": "+2/0", "above_valence_band_eV": 1.53, "below_conduction_band_eV": 1.53}, {"charges": "0/-1", "above_valence_band_eV": 2.81, "below_conduction_band_eV": 0.25}, {"charges": "-1/-2", "above_valence_band_eV": 2.88, "below_conduction_band_eV": 0.18}]}, "structure": {"cell": {"a": 5.459}, "sites": [["Zn", "4e", 0.2563, 0.2563, 0.2563], ["Se", "1a", 0, 0, 0], ["S", "3c", 0, 0.5, 0.5]], "relaxed_in": "r²SCAN", "starting_structure": "an ordered model of a disordered alloy, made by putting other elements into a structure from the Materials Project or the Crystallography Open Database and relaxing it with the learned potential PET-OMat"}, "ground_state": {"method": "r²SCAN", "program": "our DFT code", "energy_above_hull_meV_per_atom": 8, "magnetic_order": "none"}, "notes_on_the_results": {"notes": ["Charges from +2 to −4 were calculated, in a supercell of 48 atoms whose images lie 9.5 Å apart. There, at one mean-value k-point, away from Γ, VASP relaxed 19 defect structures with PBEsol, and then, with r²SCAN, the best at each charge that the defect held. A relaxation stops, often at its first step in the second functional, once it is predicted to gain under 4 meV more in the first or 8 meV in the second, and that gain is counted. One that runs out of steps may have up to 50 meV left. The size correction (after Kumagai and Oba) uses a static permittivity of 8.8.", "VASP then relaxed the perfect cell and seven of the defect's structures in HSE06, on the same lattice. The perfect cell's atoms moved by up to 0.01 Å, which gained 0.00 eV, and the defect's structures were given the same moves beforehand. The valence-band top is the perfect cell's highest level, moved by r²SCAN's step from its k-point to the true top. The gap of 3.06 eV is HSE06's by our DFT code on r²SCAN's structure, plus the 0.03 eV by which relaxing widened it at the cell's k-point.", "With r²SCAN, VASP also relaxed the states that are stable or nearly so in a larger supercell, of 96 atoms whose images lie 13.4 Å apart, and corrected them likewise. That changed their energies by −0.03 eV at +2, −0.06 eV at +1, −0.10 eV at 0, −0.05 eV at −1 and +0.01 eV at −2. HSE06 wasn't run in that cell, and its energies at those charges are given the same changes.", "As the Fermi level rises through the gap, the defect's charge goes from +2 to 0, then −1, then −2. (+2/0) lies 1.53 eV above the valence-band top and 1.53 eV below the conduction-band bottom. It takes more than one electron at once (negative U), and there the charge +1 lies 0.34 eV higher. (0/−1) lies 2.81 eV above the valence-band top and 0.25 eV below the conduction-band bottom. (−1/−2) lies 2.88 eV above the valence-band top and 0.18 eV below the conduction-band bottom.", "Counting from the valence-band top, the study from r²SCAN's energies, in HSE06's gap of 3.03 eV on r²SCAN's structure, has (+2/0) at 1.50 eV; (0/−1) at 2.69 eV; (−1/−2) at 2.72 eV.", "At a charge of +2, its 4 nearest Zn (at first 2.42 Å away) move about 0.45 Å outwards. At a charge of 0, its 4 nearest Zn (at first 2.42 Å away) move by up to 0.1 Å outwards and 0.7 Å inwards. At a charge of −1, with one unpaired electron and 61% of the atoms' spin on four Zn, its 4 nearest Zn (at first 2.42 Å away) move about 0.55 Å inwards. At a charge of −2, its 4 nearest Zn (at first 2.42 Å away) move about 0.5 Å inwards.", "The defect's own relaxation in HSE06 gained 0.01 eV at +2, 0.01 eV at +1, 0.02 eV at 0, 0.01 eV at −1, 0.02 eV at −2, 0.02 eV at −3 and 0.02 eV at −4.", "The following capture's numbers are only for information, and aren't settled, since one of its two states isn't counted as stable. At a charge of +1 the defect can capture an electron from the conduction-band bottom, which frees 1.86 eV. The atoms then move, by 9.1 amu^½ Å in mass-weighted distance, and give 1.18 eV to phonons, so the emission peaks at 0.69 eV. Of that relaxation, 0.12 eV is the correction for the cell's size, mostly for the ions' polarisation beyond it. The motion and its forces are only those within the cell. By the forces that set off that motion, the phonons' mean energy is 17 meV, and so the Huang–Rhys factor is 71. That makes the band 0.33 eV wide at half its height in the cold, and 0.59 eV at 300 K. The two states' parabolas cross 0.10 eV up, which is the classical barrier to capture without light. Any error in HSE06's gap passes into these energies. This capture is at the level (+1/0), 1.20 eV above the valence-band top and 1.86 eV below the conduction-band bottom. That isn't among the levels above, since the state at a charge of +1 misses being stable by 0.34 eV where it comes nearest. In that state, with one unpaired electron and 47% of the atoms' spin on four Zn, its 4 nearest Zn (at first 2.42 Å away) move about 0.05 Å outwards.", "That near the conduction-band bottom, and at so high a charge, (−1/−2) may not lie in the gap at all, given the error of the correction for the cell's size.", "The charge −1 is stable by only 0.03 eV, which is within this method's error, so it may not be stable at all. HSE06 often makes so wide a gap too narrow, by a few tenths of an eV or, in the widest, by over 2 eV, so levels may lie further from one edge or both than is given, and one just inside the true gap may be missed."]}, "run_times": {"this_property": ["Our DFT code, r²SCAN single point (8 atoms, 54 k-points): 4 s on 4 vCPUs (AMD EPYC).", "Our DFT code, HSE06 single point with band energies (8 atoms, 54 k-points, bands at 1 k-point): 17 s on 16 vCPUs (AMD EPYC).", "Our DFT code, r²SCAN single point with band energies (8 atoms, 108 k-points, bands at 4 k-points): 7 s on 4 vCPUs (AMD EPYC).", "Our DFT code, r²SCAN DFPT Γ-point phonons, permittivity and Born charges with their ground state (8 atoms, 5×5×5 k-mesh, 5×5×5 k-mesh for the density and further k-points of its own for the field's response): 19 s on 16 vCPUs (AMD EPYC).", "pydefect, finite-size charge corrections, 33 runs: 2 to 3 s each on 4 vCPUs, summing to 74 s.", "Its runs, timed or not, include those on the perfect crystal, and the semilocal search for the defect's structures."]}}